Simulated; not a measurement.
{"material": "PtZn", "space_group": "P4/mmm (123)", "method": "Plane-wave PAW DFT in our DFT code, on a perfect, fully ordered crystal, which may really be disordered, or stable only at another pressure or temperature. The main method, r²SCAN, relaxed it at 0 K within its space group, and searched its primitive cell for a lower electronic or magnetic state. Its Fermi surface is in r²SCAN, PBEsol, LAK (the meta-GGA of Lebeda, Aschebrock and Kümmel), HSE06 and r²SCAN with spin–orbit coupling, all from that structure and any moments, with no further search. Spin–orbit coupling is left out unless it's named. The interpolated bands were cut into sheets at a row of energies, for a thermal mean at 295 K, and Chambers's formula was summed over the electrons' semiclassical orbits on them, without magnetic breakdown. Except in any section on phonons, the scattering isn't calculated. Every state is assumed to have either the same mean free path λ or the same relaxation time, whose size then cancels from the weak-field Hall coefficient.", "definitions": "The Hall tensor R is that of E = (R B) × J, and is negative for electrons. Its mean is a third of its trace. The Hall density is 1/|eR|, from that mean, and counts the carriers only for a single round pocket. ρλ is the resistivity times an equal path, and its mean is that of the mean conductivity. The Hall mobility is the size of the mean R over the mean resistivity, so in an anisotropic metal it mixes directions. It's left out where the anisotropy is extreme, or puts it above the mobility for every choice of axes. The ballistic conductance is per area of the named plane. x lies along a, y in the plane of a and b, and z at right angles to both.", "tests": "Our tests, as shares of a Hall tensor's largest component (or of 0.5e-10 m³/C, if that is more), for assumed scattering: in the main method, finer meshes and sheets moved about 4,000 metals' tensors at 0 K by a median 0.3%, about one in 100 by over 10%, and the worst by 56%. Our own sum over the triangles stands in for the orbits where the usual sheets failed, where ρλ differs over tenfold between directions, or where the tensors at 0 and 295 K lie very far apart. In PBEsol, VASP with BoltzTraP2 repeated 131 cells of up to 8 atoms within a median 2.5% for equal paths and 5% for equal times, though a tenth were over about 20% off, and the worst 73%. The finer settings moved the mean transverse magnetoresistance at 100 T nm by a median 0.3% of itself and up to 20%, where it's over 0.001%. HSE06's k-mesh is twice as coarse as the others', and neither it nor the phonons' meshes were tested.", "lab_check": "Our Hall coefficients missed their lab check, which was fixed beforehand for equal paths. In 15 nonmagnetic compounds at room temperature, two of them silicides and none an aluminide, the main method's differed from the measured ones by a median 59%, with one sign wrong, and 5 of 14 elements' signs were wrong too. For equal times the compounds' differed by 57%, with no sign wrong. With the phonons' own scattering they differed by 39%, with no sign wrong, in the 14 that gave a value. Most of the measurements are of films or were read off figures, and three doubtful ones were left out. Other studies of three of our worst misses, which we looked for only afterwards, differ from those used by up to tenfold and lie nearer to ours, so these figures may overstate our errors up to twofold.", "series": ["Crystals in P4/mmm with 1 Zn and 1 X in the primitive cell: Hall coefficients", "Crystals in P4/mmm with 1 Pt and 1 X in the primitive cell: Hall coefficients"], "with_the_phonons'_scattering": {"method": "The linearised Boltzmann equation was solved at 295 K, at each functional's own 0 K lattice and without spin–orbit coupling, with harmonic phonons and their couplings from density-functional perturbation theory. It leaves out thermal expansion, anharmonicity, defects and all other scattering. The mean free path is ρλ over the resistivity, averaged over three axes.", "by_method": {"r²SCAN": {"Hall_coefficient_1e-10_m3_C": {"field along a": 0.015, "field along c": 1.98, "mean": 0.669}, "resistivity_uohm_cm": {"along a": 3.6, "along c": 2.43, "mean": 3.1}, "mean_free_path_nm": 34.8, "Hall_mobility_cm2_V_s": 22.0, "cell_lengths_A": [2.853, 2.853, 3.475]}, "PBEsol": {"Hall_coefficient_1e-10_m3_C": {"field along a": 0.028, "field along c": 2.08, "mean": 0.71}, "resistivity_uohm_cm": {"along a": 3.52, "along c": 2.34, "mean": 3.01}, "mean_free_path_nm": 35.1, "Hall_mobility_cm2_V_s": 24.0, "cell_lengths_A": [2.835, 2.835, 3.473]}, "RPBE": {"Hall_coefficient_1e-10_m3_C": {"field along a": -0.062, "field along c": 1.93, "mean": 0.603}, "resistivity_uohm_cm": {"along a": 4.19, "along c": 2.68, "mean": 3.53}, "mean_free_path_nm": 31.2, "Hall_mobility_cm2_V_s": 17.0, "cell_lengths_A": [2.899, 2.899, 3.56]}}, "the_resistivity's_lab_check": "This method missed its lab check. At room temperature the main method differed from the measured phonon-limited resistivities of 10 compounds by a factor of 1.6 on average (7 too low). Studies of one compound can differ by 70%. It differed from 16 less certain values, most of which include defects' resistance, by a factor of 1.9 on average (15 too low)."}, "Hall_coefficient_at_295_K_for_assumed_scattering_1e-10_m3_C": {"r²SCAN": {"equal_mean_free_paths": {"field along a": -0.125, "field along c": 3.75, "mean": 1.17}, "equal_relaxation_times": {"field along a": -0.176, "field along c": 1.61, "mean": 0.419}}, "PBEsol": {"equal_mean_free_paths": {"field along a": -0.123, "field along c": 3.77, "mean": 1.17}, "equal_relaxation_times": {"field along a": -0.158, "field along c": 1.66, "mean": 0.448}}, "LAK": {"equal_mean_free_paths": {"field along a": -0.121, "field along c": 3.66, "mean": 1.14}, "equal_relaxation_times": {"field along a": -0.178, "field along c": 1.58, "mean": 0.409}}, "HSE06": {"equal_mean_free_paths": {"field along a": -0.163, "field along c": 4.17, "mean": 1.28}, "equal_relaxation_times": {"field along a": -0.255, "field along c": 1.7, "mean": 0.396}}, "r²SCAN with spin–orbit coupling": {"equal_mean_free_paths": {"field along a": -0.241, "field along c": 3.87, "mean": 1.13}, "equal_relaxation_times": {"field along a": -0.223, "field along c": 1.79, "mean": 0.448}}}, "its_mean_for_equal_paths": {"sign": "All 5 methods with a value have it positive, though they share that assumption.", "range_across_methods_1e-10_m3_C": 0.15, "as_percent_of_their_mean_size": 13.0}, "from_that_mean": {"r²SCAN": {"sign": "as of holes", "Hall_density_1e22_per_cm3": 5.35, "Hall_density_per_atom": 0.756, "Hall_mobility_for_each_nm_of_path_cm2_V_s": 1.09}, "PBEsol": {"sign": "as of holes", "Hall_density_1e22_per_cm3": 5.32, "Hall_density_per_atom": 0.752, "Hall_mobility_for_each_nm_of_path_cm2_V_s": 1.1}, "LAK": {"sign": "as of holes", "Hall_density_1e22_per_cm3": 5.48, "Hall_density_per_atom": 0.776, "Hall_mobility_for_each_nm_of_path_cm2_V_s": 1.07}, "HSE06": {"sign": "as of holes", "Hall_density_1e22_per_cm3": 4.87, "Hall_density_per_atom": 0.689, "Hall_mobility_for_each_nm_of_path_cm2_V_s": 1.19}, "r²SCAN with spin–orbit coupling": {"sign": "as of holes", "Hall_density_1e22_per_cm3": 5.53, "Hall_density_per_atom": 0.783, "Hall_mobility_for_each_nm_of_path_cm2_V_s": 1.02}}, "by_band_in_r²SCAN_for_equal_paths": {"about": "The bands near the Fermi level, upwards in energy, but for those with next to no part. Two that a screw axis sticks together on a face of the zone count as one.", "bands": [{"percent_of_the_conductivity": 6.7, "part_of_the_mean_Hall_coefficient_1e-10_m3_C": 0.805}, {"percent_of_the_conductivity": 44.9, "part_of_the_mean_Hall_coefficient_1e-10_m3_C": 1.15}, {"percent_of_the_conductivity": 48.3, "part_of_the_mean_Hall_coefficient_1e-10_m3_C": -0.79}]}, "magnetoresistance": {"about": "The rise of the resistivity in a field, in % and to no finer than 0.001, for equal paths. It depends only on the field times the path. A mean is over fields and currents along x, y and z. These values have no lab check.", "transverse_mean": {"r²SCAN": {"100 T nm": 0.37, "1000 T nm": 17.0}, "PBEsol": {"100 T nm": 0.36, "1000 T nm": 17.0}, "LAK": {"100 T nm": 0.35, "1000 T nm": 17.0}, "HSE06": {"100 T nm": 0.39, "1000 T nm": 16.0}, "r²SCAN with spin–orbit coupling": {"100 T nm": 0.32, "1000 T nm": 16.0}}, "longitudinal_mean": {"r²SCAN": {"100 T nm": 0.078, "1000 T nm": 1.7}, "PBEsol": {"100 T nm": 0.077, "1000 T nm": 1.7}, "LAK": {"100 T nm": 0.075, "1000 T nm": 1.7}, "HSE06": {"100 T nm": 0.076, "1000 T nm": 1.7}, "r²SCAN with spin–orbit coupling": {"100 T nm": 0.05, "1000 T nm": 1.6}}, "in_r²SCAN_at_100_T_nm": {"field along x": {"current along x": 0.087, "current along y": 0.35, "current along z": 0.28}, "field along y": {"current along x": 0.35, "current along y": 0.087, "current along z": 0.28}, "field along z": {"current along x": 0.47, "current along y": 0.47, "current along z": 0.061}}}, "Fermi_surface": {"r²SCAN": {"rho_lambda_1e-16_ohm_m2": {"along a": 12.9, "along c": 7.97, "mean": 10.7}, "mean_speed_1e5_m_s": 12.7, "ballistic_conductance_1e15_S_m2": {"(001)": 0.857, "(100)": 0.659, "(110)": 0.606, "(101)": 0.718, "(111)": 0.675}}, "PBEsol": {"rho_lambda_1e-16_ohm_m2": {"along a": 13.0, "along c": 7.92, "mean": 10.7}, "mean_speed_1e5_m_s": 12.0, "ballistic_conductance_1e15_S_m2": {"(001)": 0.86, "(100)": 0.656, "(110)": 0.603, "(101)": 0.716, "(111)": 0.673}}, "LAK": {"rho_lambda_1e-16_ohm_m2": {"along a": 12.7, "along c": 8.07, "mean": 10.7}, "mean_speed_1e5_m_s": 12.9, "ballistic_conductance_1e15_S_m2": {"(001)": 0.848, "(100)": 0.664, "(110)": 0.613, "(101)": 0.721, "(111)": 0.679}}, "HSE06": {"rho_lambda_1e-16_ohm_m2": {"along a": 13.4, "along c": 7.83, "mean": 10.8}, "mean_speed_1e5_m_s": 14.4, "ballistic_conductance_1e15_S_m2": {"(001)": 0.863, "(100)": 0.644, "(110)": 0.586, "(101)": 0.712, "(111)": 0.665}}, "r²SCAN with spin–orbit coupling": {"rho_lambda_1e-16_ohm_m2": {"along a": 13.2, "along c": 8.35, "mean": 11.1}, "mean_speed_1e5_m_s": 11.9, "ballistic_conductance_1e15_S_m2": {"(001)": 0.817, "(100)": 0.64, "(110)": 0.584, "(101)": 0.693, "(111)": 0.651}}}, "at_0_K": {"Hall_coefficient_1e-10_m3_C": {"r²SCAN": {"equal_mean_free_paths": {"field along a": -0.124, "field along c": 3.75, "mean": 1.17}, "equal_relaxation_times": {"field along a": -0.176, "field along c": 1.61, "mean": 0.42}}}, "largest_change_of_a_component_with_finer_meshes_and_sheets_in_r²SCAN": {"equal_mean_free_paths": {"1e-10_m3_C": 0.003, "percent_of_the_largest_component": 0.1}, "equal_relaxation_times": {"1e-10_m3_C": 0.002, "percent_of_the_largest_component": 0.1}}}, "copper_calculated_likewise": {"Hall_coefficient_at_295_K_1e-10_m3_C": {"with_the_phonons'_scattering": {"r²SCAN": -0.399, "PBEsol": -0.389, "RPBE": -0.477}, "equal_mean_free_paths": {"r²SCAN": -0.357, "PBEsol": -0.358, "LAK": -0.35, "HSE06": -0.375}, "equal_relaxation_times": {"r²SCAN": -0.452, "PBEsol": -0.453, "LAK": -0.444, "HSE06": -0.472}}, "transverse_magnetoresistance_at_100_T_nm_percent": {"r²SCAN": 0.027, "PBEsol": 0.027, "LAK": 0.027, "HSE06": 0.028}}, "structure_in_r²SCAN": {"conventional_cell": {"lengths_A": [2.8535, 2.8535, 3.4755], "angles_deg": [90.0, 90.0, 90.0]}, "primitive_vectors_A": [[2.8535, 0.0, 0.0], [0.0, 2.8535, 0.0], [0.0, 0.0, 3.4755]], "fractional_sites": [["Pt", 0.0, 0.0, 0.0], ["Zn", 0.5, 0.5, 0.5]]}, "run_times": ["r²SCAN relaxation of the crystal, with a search for lower electronic states, in our DFT code (2 atoms): 44 s on 32 vCPUs (AMD EPYC 9755).", "r²SCAN Fermi sheets at 295 K, with their orbits in a magnetic field, in our DFT code (2 atoms): 70 s on 16 vCPUs (AMD EPYC 9R45).", "r²SCAN Fermi sheets at 0 K, with their orbits in a magnetic field, in our DFT code, 2 runs (2 atoms): 11 to 73 s each on 16 vCPUs (Intel Xeon).", "PBEsol Fermi sheets at 295 K, with their orbits in a magnetic field, in our DFT code (2 atoms): 67 s on 16 vCPUs (AMD EPYC).", "LAK Fermi sheets at 295 K, with their orbits in a magnetic field, in our DFT code (2 atoms): 58 s on 16 vCPUs (Intel Xeon).", "HSE06 Fermi sheets at 295 K, with their orbits in a magnetic field, in our DFT code (2 atoms): 53 s on 16 vCPUs (Intel Xeon).", "r²SCAN with spin–orbit coupling Fermi sheets at 295 K, with their orbits in a magnetic field, in our DFT code (2 atoms): 38 s on 16 vCPUs (AMD EPYC).", "r²SCAN phonons and their Hall coefficient, in our DFT code (2 atoms): 413 s on 32 vCPUs (AMD EPYC 9755).", "PBEsol relaxation of the crystal, with a search for lower electronic states, in our DFT code (2 atoms): 36 s on 32 vCPUs (AMD EPYC 9755).", "PBEsol phonons and their Hall coefficient, in our DFT code (2 atoms): 154 s on 32 vCPUs (AMD EPYC).", "RPBE relaxation of the crystal, with a search for lower electronic states, in our DFT code (2 atoms): 29 s on 32 vCPUs (AMD EPYC 9755).", "RPBE phonons and their Hall coefficient, in our DFT code (2 atoms): 253 s on 32 vCPUs (AMD EPYC 9755)."]}